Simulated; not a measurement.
{"formula": "La2CuFeO6", "space_group": "R-3", "property": "dielectric response", "method": {"name": "r²SCAN+U (U = 2.5 eV on Fe) finite displacements for the vibrations and the Born charges, by forces and Berry phases, and HSE06 perturbation theory for the electronic permittivity, at 0 K, in its magnetic order", "program": "dft", "known_error": "In our tests of this method on magnetic insulators in which HSE06 gave a value, most of them with a U, the electronic permittivity was typically 5% from the measured one (12 crystals, whose mean errors reached 10%), and the static one typically 7% (15, many measured at room temperature, whose mean errors reached 21%)."}, "notes": ["Perturbation theory here doesn't take r²SCAN with spin, so the electronic permittivity is HSE06's, on the same structure.", "The indices and the reflectance, at normal incidence, hold well below the gap and above the vibrations, and the polarisability is by Clausius and Mossotti's relation. A single permittivity is a mean over directions, and the single index and the reflectance follow from the mean electronic permittivity. The principal indices are listed lowest first, and the birefringence is their spread.", "Tensors have x along a and y in the plane of a and b, and a Born tensor is that of the atom at its site's listed position, with a row for each direction of the field.", "The listed frequencies are harmonic, at Γ and transverse, with each degenerate set given once. Stability away from Γ wasn't calculated.", "The remaining notes are on the crystal's structure and ground state.", "r²SCAN+U can choose the wrong magnetic order, or give one to a crystal that really has none."], "caution": "Some of these results are doubtful; see the notes after them.", "structure": {"cell": {"a": 5.543, "c": 13.299}, "sites": [["La", "6c", 0, 0, 0.2495], ["Cu", "3a", 0, 0, 0], ["Fe", "3b", 0, 0, 0.5], ["O", "18f", 0.0015, 0.4397, 0.2499]], "relaxed_in": "r²SCAN+U (U = 2.5 eV on Fe)", "starting_structure": "a calculated one, made by putting other elements into a structure from the Materials Project or the Crystallography Open Database and relaxing it with the learned potential PET-OMat"}, "values": {"static_permittivity": 32.3, "electronic_permittivity": 8.19, "ionic_permittivity": 24.1, "refractive_index": 2.86, "principal_refractive_indices": [2.809, 2.888, 2.888], "birefringence": 0.079, "reflectance_below_the_gap": 0.232, "electronic_polarisability_Å3_per_formula_unit": 19.9, "static_permittivity_tensor": [[28.7, 0, 0], [0, 28.7, 0], [0, 0, 39.3]], "electronic_permittivity_tensor": [[8.34, 0, 0], [0, 8.34, 0], [0, 0, 7.89]], "born_charges_e": [{"site": "La", "mean": 4.31, "tensor": [[4.49, -0.3, 0], [0.3, 4.49, 0], [0, 0, 3.96]]}, {"site": "Cu", "mean": 2.62, "tensor": [[2.71, -0.66, 0], [0.66, 2.71, 0], [0, 0, 2.44]]}, {"site": "Fe", "mean": 4.77, "tensor": [[4.9, -0.1, 0], [0.1, 4.9, 0], [0, 0, 4.53]]}, {"site": "O", "mean": -2.67, "tensor": [[-3.08, 0.04, 0.54], [-0.42, -2.45, 0.44], [0.75, 0.12, -2.48]]}], "infrared_active_frequencies_cm-1": [119, 156, 241, 296, 307, 309, 335, 377, 536, 569], "permittivity_that_each_adds": [8.04, 6.63, 0.02, 1.67, 0.92, 0.12, 5.32, 0.08, 0.57, 0.71], "other_optical_frequencies_cm-1": [36, 114, 164, 270, 362, 414, 449, 621], "highest_polar_longitudinal_frequency_cm-1": 637}, "ground_state": {"method": "r²SCAN+U", "program": "dft", "energy_above_hull_meV_per_atom": 0, "magnetic_order": "ferrimagnetic"}, "notes_on_the_results": {"notes": ["Of the 24.1 that the ions add to the mean permittivity, 8.04 comes from the vibration at 119 cm⁻¹ (kinetic energy 42% La, 38% O and 13% Cu), 6.63 from that at 156 cm⁻¹ (38% La, 34% O, 17% Cu and 10% Fe) and 5.32 from that at 335 cm⁻¹ (62% O, 24% Cu and 14% Fe). The polar vibrations' mean frequency, weighted by what each adds and taken over inverse squares, is 161 cm⁻¹.", "The lowest optical vibration's kinetic energy is 83% O and 17% La, and the highest one's 100% O.", "Where the gap without exact exchange is narrow or closed, as it is here, HSE06's electronic permittivity can be far off.", "The structure's symmetry forbids piezoelectricity.", "A comparison in PBEsol, with a U of 7 eV on Cu and 3.5 eV on Fe, on the crystal relaxed again, gave no result. In PBEsol+U the crystal has no gap, so it screens a steady field completely. That relaxation, and any run in PBEsol with phonons or Berry phases, count in this record's times, but not in its values.", "The remaining notes are on the crystal's structure and ground state.", "The crystal has moments on Cu, which has no U, and in our tests on such compounds the gap in r²SCAN+U was typically a third of HSE06's."]}, "run_times": {"this_property": ["r²SCAN+U finite-difference Γ-point phonons with their ground state (10 atoms, 6×6×6 k-mesh, spin-polarised): 1.8 min on 16 vCPUs (AMD EPYC).", "r²SCAN+U single point with Berry-phase polarisation (10 atoms, 7×7×7 k-mesh, spin-polarised): 19 s on 4 vCPUs (AMD EPYC).", "r²SCAN+U single point with Berry-phase polarisation, 10 runs (10 atoms, 7×7×7 k-mesh, spin-polarised): 23 to 30 s each on 16 vCPUs (AMD EPYC), summing to 4.4 min.", "HSE06 single point (10 atoms, 4×4×4 k-mesh, spin-polarised): 25 s on 16 vCPUs (AMD EPYC).", "HSE06 DFPT permittivity and Born charges with their ground state (10 atoms, 4×4×4 k-mesh, further k-points of its own for the field's response, spin-polarised): 9.3 min on 16 vCPUs (AMD EPYC).", "PBEsol+U single point, 12 runs (10 atoms, spin-polarised): from 5 s (50 k-points, light settings) to 20 s (80 k-points) on 4 vCPUs, summing to 2.4 min.", "PBEsol+U single point (10 atoms, 9×9×9 k-mesh, spin-polarised): 13 s on 16 vCPUs (AMD EPYC).", "PBEsol+U search for the lowest filling of the orbitals, 2 runs (10 atoms, 3×3×3 k-mesh, spin-polarised, light settings): 4 to 8 s each on 4 vCPUs.", "PBEsol+U relaxation, 2 runs (10 atoms, spin-polarised): 11 s (7×7×7 k-mesh, 2 steps) and 13 s (162 k-points, 6 steps) on 16 vCPUs (AMD EPYC).", "PBEsol+U single point with band energies, 6 runs (10 atoms, 9×9×9 k-mesh, spin-polarised): from 11 s (bands at 15 k-points) to 23 s (bands at 585 k-points) on 16 vCPUs (AMD EPYC), summing to 99 s.", "Together these used 5.1 vCPU-hours."]}}